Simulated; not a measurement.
{"material": "amorphous Ta₆₀Si₄₀", "nominal_atomic_percent": {"Si": 40, "Ta": 60}, "how_its_cells_were_made": "The learned potential PET-MAD-S 1.6 cooled 6 melts of about 100 atoms (starting temperature 2900 to 3500 K) at 31 to 38 K/ps, with its pressure corrected to DFT's, to 45% of their starting temperature, and then to 300 K in a few ps. VASP, in r²SCAN at one k-point, without spin, then relaxed each glass's atoms and volume at 0 K. So fast a quench leaves more disorder than a real glass has, and the composition may really crystallise or unmix.", "cell": "Number 1 of 6. One cell's values scatter about the glass's.", "atoms_in_the_cell": {"Si": 40, "Ta": 60}, "structure": {"method": "A learned potential's quench, relaxed in r²SCAN by VASP.", "cubic_cell_side_angstrom": 11.741, "positions_angstrom": {"Si": [[7.92, 5.28, 0.56], [3.17, 4.42, 1.35], [10.51, 5.37, 8.07], [5.12, 3.63, 5.1], [5.26, 7.52, 10.87], [8.74, 8.84, 0.8], [3.06, 1.11, 10.08], [8.85, 1.95, 11.04], [1.42, 2.06, 4.0], [3.2, 4.89, 8.4], [0.97, 7.83, 1.58], [5.88, 10.58, 4.88], [9.66, 8.08, 4.29], [10.31, 7.33, 9.22], [2.67, 0.57, 1.97], [7.59, 0.49, 4.27], [10.23, 5.76, 11.17], [9.5, 11.54, 2.73], [1.05, 8.27, 8.32], [10.61, 1.44, 1.23], [6.28, 0.69, 0.05], [7.84, 11.31, 9.74], [0.85, 10.22, 0.61], [11.1, 4.71, 3.05], [7.53, 6.99, 3.77], [3.28, 5.97, 10.74], [4.47, 9.63, 9.91], [2.1, 11.27, 6.67], [7.91, 4.38, 7.42], [5.5, 7.66, 6.87], [11.59, 10.45, 9.98], [9.35, 1.04, 6.34], [5.91, 3.07, 2.15], [6.05, 2.92, 10.25], [2.91, 7.04, 4.04], [0.98, 3.82, 8.26], [0.54, 9.88, 4.76], [4.98, 9.4, 1.81], [3.57, 1.11, 7.74], [0.07, 3.82, 5.21]], "Ta": [[3.75, 2.51, 3.33], [3.56, 10.89, 0.09], [2.54, 3.0, 6.19], [2.02, 4.7, 3.69], [0.13, 0.93, 5.75], [4.18, 2.12, 0.37], [1.07, 2.79, 1.54], [7.72, 1.95, 8.35], [3.92, 5.76, 6.08], [2.31, 3.56, 10.61], [6.59, 8.96, 8.82], [6.56, 7.34, 1.47], [5.33, 3.32, 7.64], [3.19, 11.57, 4.5], [3.59, 7.05, 1.45], [10.83, 9.36, 2.42], [5.37, 1.17, 5.82], [8.33, 4.36, 9.89], [7.97, 7.24, 10.66], [2.23, 8.34, 11.06], [9.53, 5.46, 5.34], [7.97, 1.53, 1.76], [9.75, 10.58, 5.15], [5.42, 0.3, 9.32], [2.43, 9.55, 2.77], [10.99, 8.23, 11.41], [11.11, 3.45, 10.27], [3.5, 7.56, 8.55], [10.36, 3.11, 7.14], [7.85, 4.46, 2.99], [7.47, 11.26, 7.03], [6.61, 9.93, 11.59], [0.84, 0.83, 11.32], [0.71, 5.49, 0.78], [4.57, 10.22, 7.11], [7.67, 2.84, 5.47], [9.65, 6.7, 1.99], [5.0, 5.41, 3.2], [7.6, 9.7, 2.96], [9.34, 9.55, 8.61], [6.63, 5.64, 5.68], [9.82, 3.78, 1.05], [8.22, 6.84, 7.83], [10.08, 0.7, 9.05], [9.96, 2.24, 3.84], [9.8, 11.07, 0.06], [5.75, 5.81, 8.89], [0.36, 7.01, 3.97], [5.44, 4.93, 0.06], [2.33, 10.51, 9.0], [5.13, 8.24, 4.21], [1.25, 5.89, 6.66], [11.62, 10.41, 7.37], [1.0, 1.3, 8.49], [2.42, 8.65, 6.03], [10.81, 7.91, 6.56], [5.35, 0.22, 2.6], [0.3, 0.04, 2.89], [0.87, 6.04, 9.64], [7.63, 8.71, 5.87]]}}, "density": {"method": "The volume that VASP's r²SCAN gave after the learned potential's quench.", "known_error": "Against 31 measured amorphous metals it was 3% high on average, and its root-mean-square error in a change was 9%.", "g_per_cm3": 12.3}, "resistivity": {"method": "Calculated by the Kubo–Greenwood formula, in r²SCAN without spin, by our plane-wave PAW DFT code, at 500 eV on a shifted 3×3×3 mesh. The formula's delta function is broadened to a half-width of 0.1 eV at 1/e of its height. The conductivity is averaged over the axes. The structure is VASP's relaxed one, with no thermal motion, so the temperature enters only by the Fermi function. Spin–orbit coupling, localisation beyond the cell, and a real sample's impurities, voids and surfaces are left out.", "known_error": "It narrowly missed our bar on 93 measured amorphous metals with under 40% of Mn, Fe and Co. It was about 10% low on average, and the root-mean-square error of the logarithm was 26% (32% among films), against 53% for one constant. By a split made afterwards, the 71 that are based on transition metals give 21% against 28%, with 83% of clearly different pairs in the right order, where our bar is 85%. All ten that measure over 300 µΩ cm came out at 0.4 to 0.7 of that. Only one of the 93 held nitrogen, and none was a boride or phosphide of an early transition metal.", "at_300_k_microohm_cm": 191.0, "at_other_broadenings_microohm_cm": {"0.05 eV": 204.0, "0.2 eV": 190.0, "0.4 eV": 182.0}, "notes_on_the_results": {"cautions": ["Among the checked alloys that were calculated at 100 to 200 µΩ cm, one constant did as well as this method (22%), so a small difference from another such alloy may not be real."]}}, "density_of_states": {"method": "Our sums over the same levels, in r²SCAN without spin, by our plane-wave PAW DFT code, each broadened by exp(−x²/s²) with s = 0.15 eV, and counting both spins.", "known_error": "It wasn't checked against measurements. A measured Sommerfeld coefficient is larger than the bare one, by the electrons' coupling to vibrations and spins.", "at_the_fermi_level_per_ev_and_atom": 0.44}, "run_times": ["r²SCAN ground state and Kubo–Greenwood sums in our DFT code (100 atoms): 211 s on 16 vCPUs (AMD EPYC)."]}